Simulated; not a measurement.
{"formula": "Hf2Mn5B4", "space_group": "Fmmm", "property": "electric field gradients and quadrupole couplings", "method": {"name": "r²SCAN", "program": "dft", "known_error": "In our tests on 74 crystals, none a known magnet or with a U, 83 quadrupole couplings lay typically 10% from the measured ones, but small ones can be far off, and in four salts with nearly degenerate d orbitals Fe's Mössbauer splittings were mostly 1.6 to 3 times too large."}, "notes": ["The gradients are for atoms at rest. Vzz is the tensor's principal value of largest size. A coupling is the size of eQVzz/h, for the isotope's tabulated quadrupole moment Q (Stone, IAEA, INDC(NDS)-0833, 2021). A site's number counts its element's sites in the structure's order.", "Spin–orbit coupling is left out, which can move the gradients at and beside Hf. In our tests it moved some heavy elements' by next to nothing, and Bi's in Bi₂Se₃ by over half.", "The gradients are those of the magnetic state, whose order, uneven filling of the orbitals or slight distortion can give a site a gradient or an asymmetry that the structure's symmetry forbids. Where it makes a site's atoms differ, the largest is given. An NQR line leaves out the hyperfine field of that order, which would split it.", "The remaining notes are on the crystal's structure and ground state.", "r²SCAN can give a metal moments that are too large, or that the real one lacks, and can choose the wrong order."], "caution": "Some of these results are doubtful; see the notes after them.", "values": {"sites": {"Hf": {"Vzz_1e21_V_per_m2": -5.43, "asymmetry": 0.39, "isotope": "177Hf", "quadrupole_coupling_size_MHz": 443, "highest_NQR_line_MHz": 93.4}, "Mn1": {"Vzz_1e21_V_per_m2": 6.25, "asymmetry": 0.8, "isotope": "55Mn", "quadrupole_coupling_size_MHz": 49.8, "highest_NQR_line_MHz": 13.6}, "Mn2": {"Vzz_1e21_V_per_m2": -4.4, "asymmetry": 0.13, "isotope": "55Mn", "quadrupole_coupling_size_MHz": 35.1, "highest_NQR_line_MHz": 10.5}, "Mn3": {"Vzz_1e21_V_per_m2": 4.07, "asymmetry": 0.42, "isotope": "55Mn", "quadrupole_coupling_size_MHz": 32.5, "highest_NQR_line_MHz": 9.43}, "B": {"Vzz_1e21_V_per_m2": 1.31, "asymmetry": 0.96, "Vzz_axis": "at 89° to its shortest bond (to Mn)", "isotope": "11B", "quadrupole_coupling_size_MHz": 1.29, "highest_NQR_line_MHz": 0.738}}}, "structure": {"cell": {"a": 4.797, "b": 9.144, "c": 11.309}, "sites": [["Hf", "8i", 0, 0, 0.3582], ["Mn", "4a", 0, 0, 0], ["Mn", "8e", 0.25, 0.25, 0], ["Mn", "8f", 0.25, 0.25, 0.25], ["B", "16m", 0, 0.1162, 0.1461]], "relaxed_in": "r²SCAN", "starting_structure": "a guess, made by putting other elements into a known structure and scaling its cell"}, "ground_state": {"method": "r²SCAN", "program": "dft", "energy_above_hull_meV_per_atom": 227, "magnetic_order": "antiferromagnetic"}, "notes_on_the_results": {"notes": ["By Löwdin's projections, B's p orbital along the axis of Vzz holds 0.84 electrons, and the two across it 0.99 each on average. These counts move charge from anions to cations, so they compare only between sites with like neighbours, and to about 0.03 electron. In our tests an imbalance of under 0.2 electron followed the gradient poorly.", "At Hf, Mn1, Mn2 and Mn3, a coarser mesh of k-points may change the gradient by up to a quarter, or by 0.04 × 10²¹ V/m² where it is small.", "Where the asymmetry is near 1, Vzz's sign and axis say little.", "The remaining notes are on the crystal's structure and ground state.", "The crystal's relaxation moved far from the starting structure."]}, "run_times": {"this_property": ["r²SCAN single point with electric field gradients, 2 runs (22 atoms, spin-polarised): 44 s (432 k-points) and 76 s (864 k-points) on 16 vCPUs (AMD EPYC).", "r²SCAN single point (22 atoms, 360 k-points, spin-polarised): 64 s on 16 vCPUs (AMD EPYC).", "Together these used 49 vCPU-minutes."]}}